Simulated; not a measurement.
{"series": "Core levels of the products of the adsorption of SiHCl3 on the bare nonpolar faces of hexagonal semiconductors", "what_changes": "the compound", "about": "These values are gathered from the members' own records, and the series may have further members that aren't given here. A pair of members is compared in the methods that have both. The methods disagree on it if two put it in opposite orders, each by more than any stated margin, and it's otherwise too close to tell if one is within that margin. Signs are counted likewise. A percentage is null where the mean size is within the margin. Agreement between methods doesn't show that they're right.", "quantities": [{"quantity": "Si 2p3/2 binding energy from the clean face's vacuum level, in eV", "methods_and_checks": ["Plane-wave PAW DFT in VASP 6.6.1, as the difference of total energies with and without a core hole, corrected on a surface for the hole's periodic images. Each functional takes the same structure, which r²SCAN+rVV10 in our DFT code relaxed, mostly from a learned potential's proposal. Each element's binding energies are tied to one measured line, so the functionals' agreement on their size shows little, and it's their changes between members that test them. The runs have a frozen core, and on our test molecules r²SCAN's 2p shifts of Al, Si, P and S were on average 6 to 7% larger than all-electron PySCF's, by up to 0.6 eV, and some metals' were off by as large a share or more. A small shift whose initial- and final-state parts nearly cancel can be off by a larger one. A member with unlike atoms of an element gives the sort that its note names. Unless the quantity names an element, that atom can be of another element from one member to the next, as the one that binds comes first. Outside metals each face has its own zero, its vacuum level, so a change of binding energy between faces includes that of their potentials, and spectra wouldn't show it as it stands. Members can differ in their site and coverage, and their own records have the known errors."], "members": [{"member": "bare AlN(10-10)", "note": "2p3/2 of Si in Cl2HSi, bonded to H and 2 Cl, and to N of the surface; its sort is unchecked against measurements", "r²SCAN": 107.55, "HSE06": 107.62, "PBEsol": 107.41}, {"member": "bare GaN(10-10)", "note": "2p3/2 of Si in Cl2HSi, bonded to H and 2 Cl, and to N of the surface; its sort is unchecked against measurements", "r²SCAN": 107.52, "HSE06": 107.56, "PBEsol": 107.38}], "agreement": {"margin": 0.1, "all methods": {"on_each_member's_sign": {"agree": 2, "disagree": 0}, "on_each_pair's_order": {"agree": 0, "disagree": 0, "too_close_to_tell": 1}}, "HSE06 against r²SCAN": {"on_each_member's_sign": {"agree": 2, "disagree": 0}, "on_each_pair's_order": {"agree": 0, "disagree": 0, "too_close_to_tell": 1}, "mean_difference": 0.055, "mean_absolute_difference_as_percent_of_the_mean_size": 0.1, "mean_absolute_difference_in_changes_between_members_as_percent_of_their_mean_size": null}, "PBEsol against r²SCAN": {"on_each_member's_sign": {"agree": 2, "disagree": 0}, "on_each_pair's_order": {"agree": 0, "disagree": 0, "too_close_to_tell": 1}, "mean_difference": -0.14, "mean_absolute_difference_as_percent_of_the_mean_size": 0.1, "mean_absolute_difference_in_changes_between_members_as_percent_of_their_mean_size": null}}}, {"quantity": "shift from free SiHCl3's Si bonded to H and 3 Cl, in eV", "methods_and_checks": ["Plane-wave PAW DFT in VASP 6.6.1, as the difference of total energies with and without a core hole, corrected on a surface for the hole's periodic images. Each functional takes the same structure, which r²SCAN+rVV10 in our DFT code relaxed, mostly from a learned potential's proposal. Each element's binding energies are tied to one measured line, so the functionals' agreement on their size shows little, and it's their changes between members that test them. The runs have a frozen core, and on our test molecules r²SCAN's 2p shifts of Al, Si, P and S were on average 6 to 7% larger than all-electron PySCF's, by up to 0.6 eV, and some metals' were off by as large a share or more. A small shift whose initial- and final-state parts nearly cancel can be off by a larger one. A member with unlike atoms of an element gives the sort that its note names. Unless the quantity names an element, that atom can be of another element from one member to the next, as the one that binds comes first. Outside metals each face has its own zero, its vacuum level, so a change of binding energy between faces includes that of their potentials, and spectra wouldn't show it as it stands. Members can differ in their site and coverage, and their own records have the known errors."], "members": [{"member": "bare AlN(10-10)", "note": "2p3/2 of Si in Cl2HSi, bonded to H and 2 Cl, and to N of the surface; counted from free SiHCl3's Si bonded to H and 3 Cl; its sort is unchecked against measurements", "r²SCAN": -1.99, "HSE06": -1.98, "PBEsol": -1.98}, {"member": "bare GaN(10-10)", "note": "2p3/2 of Si in Cl2HSi, bonded to H and 2 Cl, and to N of the surface; counted from free SiHCl3's Si bonded to H and 3 Cl; its sort is unchecked against measurements", "r²SCAN": -2.03, "HSE06": -2.04, "PBEsol": -2.0}], "agreement": {"margin": 0.1, "all methods": {"on_each_member's_sign": {"agree": 2, "disagree": 0}, "on_each_pair's_order": {"agree": 0, "disagree": 0, "too_close_to_tell": 1}}, "HSE06 against r²SCAN": {"on_each_member's_sign": {"agree": 2, "disagree": 0}, "on_each_pair's_order": {"agree": 0, "disagree": 0, "too_close_to_tell": 1}, "mean_difference": 0.0, "mean_absolute_difference_as_percent_of_the_mean_size": 0.5, "mean_absolute_difference_in_changes_between_members_as_percent_of_their_mean_size": null}, "PBEsol against r²SCAN": {"on_each_member's_sign": {"agree": 2, "disagree": 0}, "on_each_pair's_order": {"agree": 0, "disagree": 0, "too_close_to_tell": 1}, "mean_difference": 0.02, "mean_absolute_difference_as_percent_of_the_mean_size": 1.0, "mean_absolute_difference_in_changes_between_members_as_percent_of_their_mean_size": null}}}, {"quantity": "Cl 2p3/2 binding energy from the clean face's vacuum level, in eV", "methods_and_checks": ["Plane-wave PAW DFT in VASP 6.6.1, as the difference of total energies with and without a core hole, corrected on a surface for the hole's periodic images. Each functional takes the same structure, which r²SCAN+rVV10 in our DFT code relaxed, mostly from a learned potential's proposal. Each element's binding energies are tied to one measured line, so the functionals' agreement on their size shows little, and it's their changes between members that test them. The runs have a frozen core, and on our test molecules r²SCAN's 2p shifts of Al, Si, P and S were on average 6 to 7% larger than all-electron PySCF's, by up to 0.6 eV, and some metals' were off by as large a share or more. A small shift whose initial- and final-state parts nearly cancel can be off by a larger one. A member with unlike atoms of an element gives the sort that its note names. Unless the quantity names an element, that atom can be of another element from one member to the next, as the one that binds comes first. Outside metals each face has its own zero, its vacuum level, so a change of binding energy between faces includes that of their potentials, and spectra wouldn't show it as it stands. Members can differ in their site and coverage, and their own records have the known errors."], "members": [{"member": "bare AlN(10-10)", "note": "2p3/2 of Cl in Cl2HSi, bonded to Si, and to Al of the surface; its sort is unchecked against measurements", "r²SCAN": 205.26, "HSE06": 205.21, "PBEsol": 205.22}, {"member": "bare GaN(10-10)", "note": "2p3/2 of Cl in Cl2HSi, bonded to Si, and to Ga of the surface; its sort is unchecked against measurements", "r²SCAN": 205.3, "HSE06": 205.27, "PBEsol": 205.26}], "agreement": {"margin": 0.1, "all methods": {"on_each_member's_sign": {"agree": 2, "disagree": 0}, "on_each_pair's_order": {"agree": 0, "disagree": 0, "too_close_to_tell": 1}}, "HSE06 against r²SCAN": {"on_each_member's_sign": {"agree": 2, "disagree": 0}, "on_each_pair's_order": {"agree": 0, "disagree": 0, "too_close_to_tell": 1}, "mean_difference": -0.04, "mean_absolute_difference_as_percent_of_the_mean_size": 0.0, "mean_absolute_difference_in_changes_between_members_as_percent_of_their_mean_size": null}, "PBEsol against r²SCAN": {"on_each_member's_sign": {"agree": 2, "disagree": 0}, "on_each_pair's_order": {"agree": 0, "disagree": 0, "too_close_to_tell": 1}, "mean_difference": -0.04, "mean_absolute_difference_as_percent_of_the_mean_size": 0.0, "mean_absolute_difference_in_changes_between_members_as_percent_of_their_mean_size": null}}}, {"quantity": "shift from free SiHCl3's Cl bonded to Si, in eV", "methods_and_checks": ["Plane-wave PAW DFT in VASP 6.6.1, as the difference of total energies with and without a core hole, corrected on a surface for the hole's periodic images. Each functional takes the same structure, which r²SCAN+rVV10 in our DFT code relaxed, mostly from a learned potential's proposal. Each element's binding energies are tied to one measured line, so the functionals' agreement on their size shows little, and it's their changes between members that test them. The runs have a frozen core, and on our test molecules r²SCAN's 2p shifts of Al, Si, P and S were on average 6 to 7% larger than all-electron PySCF's, by up to 0.6 eV, and some metals' were off by as large a share or more. A small shift whose initial- and final-state parts nearly cancel can be off by a larger one. A member with unlike atoms of an element gives the sort that its note names. Unless the quantity names an element, that atom can be of another element from one member to the next, as the one that binds comes first. Outside metals each face has its own zero, its vacuum level, so a change of binding energy between faces includes that of their potentials, and spectra wouldn't show it as it stands. Members can differ in their site and coverage, and their own records have the known errors."], "members": [{"member": "bare AlN(10-10)", "note": "2p3/2 of Cl in Cl2HSi, bonded to Si, and to Al of the surface; counted from free SiHCl3's Cl bonded to Si; its sort is unchecked against measurements", "r²SCAN": -1.34, "HSE06": -1.39, "PBEsol": -1.37}, {"member": "bare GaN(10-10)", "note": "2p3/2 of Cl in Cl2HSi, bonded to Si, and to Ga of the surface; counted from free SiHCl3's Cl bonded to Si; its sort is unchecked against measurements", "r²SCAN": -1.3, "HSE06": -1.33, "PBEsol": -1.33}], "agreement": {"margin": 0.1, "all methods": {"on_each_member's_sign": {"agree": 2, "disagree": 0}, "on_each_pair's_order": {"agree": 0, "disagree": 0, "too_close_to_tell": 1}}, "HSE06 against r²SCAN": {"on_each_member's_sign": {"agree": 2, "disagree": 0}, "on_each_pair's_order": {"agree": 0, "disagree": 0, "too_close_to_tell": 1}, "mean_difference": -0.04, "mean_absolute_difference_as_percent_of_the_mean_size": 3.0, "mean_absolute_difference_in_changes_between_members_as_percent_of_their_mean_size": null}, "PBEsol against r²SCAN": {"on_each_member's_sign": {"agree": 2, "disagree": 0}, "on_each_pair's_order": {"agree": 0, "disagree": 0, "too_close_to_tell": 1}, "mean_difference": -0.03, "mean_absolute_difference_as_percent_of_the_mean_size": 2.3, "mean_absolute_difference_in_changes_between_members_as_percent_of_their_mean_size": null}}}, {"quantity": "shift from the substrate's own line, of a surface atom that the species has changed, in eV", "methods_and_checks": ["Plane-wave PAW DFT in VASP 6.6.1, as the difference of total energies with and without a core hole, corrected on a surface for the hole's periodic images. Each functional takes the same structure, which r²SCAN+rVV10 in our DFT code relaxed, mostly from a learned potential's proposal. Each element's binding energies are tied to one measured line, so the functionals' agreement on their size shows little, and it's their changes between members that test them. The runs have a frozen core, and on our test molecules r²SCAN's 2p shifts of Al, Si, P and S were on average 6 to 7% larger than all-electron PySCF's, by up to 0.6 eV, and some metals' were off by as large a share or more. A small shift whose initial- and final-state parts nearly cancel can be off by a larger one. A member with unlike atoms of an element gives the sort that its note names. Unless the quantity names an element, that atom can be of another element from one member to the next, as the one that binds comes first. Outside metals each face has its own zero, its vacuum level, so a change of binding energy between faces includes that of their potentials, and spectra wouldn't show it as it stands. Members can differ in their site and coverage, and their own records have the known errors."], "members": [{"member": "bare AlN(10-10)", "note": "2p3/2 of surface Al bonded to 3 N, and to Cl of the species; the mean of 1 at 0.48 and 1 at 1.24 in r²SCAN; its sort is unchecked against measurements", "r²SCAN": 0.86, "HSE06": 0.88, "PBEsol": 0.8}, {"member": "bare GaN(10-10)", "note": "2p3/2 of surface Ga bonded to 3 N, and to Cl of the species; its sort is unchecked against measurements", "r²SCAN": 0.46, "HSE06": 0.49, "PBEsol": 0.42}], "agreement": {"margin": 0.1, "all methods": {"on_each_member's_sign": {"agree": 2, "disagree": 0}, "on_each_pair's_order": {"agree": 1, "disagree": 0}}, "HSE06 against r²SCAN": {"on_each_member's_sign": {"agree": 2, "disagree": 0}, "on_each_pair's_order": {"agree": 1, "disagree": 0}, "mean_difference": 0.025, "mean_absolute_difference_as_percent_of_the_mean_size": 3.8, "mean_absolute_difference_in_changes_between_members_as_percent_of_their_mean_size": 2.5}, "PBEsol against r²SCAN": {"on_each_member's_sign": {"agree": 2, "disagree": 0}, "on_each_pair's_order": {"agree": 1, "disagree": 0}, "mean_difference": -0.05, "mean_absolute_difference_as_percent_of_the_mean_size": 7.6, "mean_absolute_difference_in_changes_between_members_as_percent_of_their_mean_size": 5.0}}}]}